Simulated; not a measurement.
{"formula": "ScRhAu4", "space_group": "C2/m", "property": "Mössbauer parameters", "of": {"nucleus": "197Au"}, "method": {"name": "r²SCAN", "program": "dft", "known_error": "Those of linear gold(I) were 11 to 38% too small, and those of square-planar gold(III) up to 1.9 mm/s off, most of all where the measured one is near zero."}, "notes": ["Spin–orbit coupling is left out, which can move the gradients at and beside Au. In our tests it moved some heavy elements' by next to nothing, and Bi's in Bi₂Se₃ by over half."], "values": {"sites": {"Au1": {"isomer_shift_mm_per_s": null, "quadrupole_splitting_mm_per_s": -1.46, "Vzz_1e21_V_per_m2": -13.8, "asymmetry": 0.12, "Vzz_axis": "at 36° to its shortest bond (to Au)"}, "Au2": {"isomer_shift_mm_per_s": null, "quadrupole_splitting_mm_per_s": 1.16, "Vzz_1e21_V_per_m2": 10.7, "asymmetry": 0.35, "Vzz_axis": "along c"}}}, "structure": {"cell": {"a": 5.072, "b": 8.677, "c": 5.018, "beta": 112.56}, "sites": [["Sc", "2a", 0, 0, 0], ["Rh", "2d", 0, 0.5, 0.5], ["Au", "4g", 0, 0.3365, 0], ["Au", "4h", 0, 0.1665, 0.5]], "relaxed_in": "r²SCAN", "starting_structure": "a calculated one from the Alexandria database"}, "ground_state": {"method": "r²SCAN", "program": "dft", "energy_above_hull_meV_per_atom": 75, "magnetic_order": "none"}, "notes_on_the_results": {"notes": ["The parameters are for atoms at rest. Velocities are for the γ ray of 77.3 keV. The splitting has the sign of eQVzz, for the ground level's tabulated quadrupole moment Q of +547 mb (Stone, IAEA, INDC(NDS)-0833, 2021). A site's number counts its element's sites in the structure's order.", "At Au1 the isomer shift comes out as +2.45 mm/s.", "At Au2 the isomer shift comes out as +0.96 mm/s.", "By Löwdin's projections in the DFT code, Au1's d orbitals hold 9.68 electrons, and dxy + dx²−y² − (dxz + dyz)/2 − dz² is −0.02, with z along the axis of Vzz; Au2's d orbitals hold 9.68 electrons, and dxy + dx²−y² − (dxz + dyz)/2 − dz² is +0.03, with z along the axis of Vzz. These counts move charge from anions to cations, so they compare only between sites with like neighbours, and to about 0.03 electron. A positive imbalance makes Vzz more positive, but uneven p orbitals, which aren't counted, often outweigh it.", "The isomer shift is against a source in Pt, from the density at the nucleus by a straight line that is fitted to the measured shifts of 12 sites. It misses those by nearly a fifth of their range, so the shift isn't given as a value."]}, "run_times": {"this_property": ["r²SCAN single point with electric field gradients (6 atoms, 16×16×16 k-mesh): 72 s on 16 vCPUs (Intel Xeon).", "r²SCAN single point with electric field gradients on a coarser k-mesh as a check (6 atoms, 2,028 k-points): 32 s on 4 vCPUs (AMD EPYC).", "r²SCAN single point (6 atoms, 10×10×10 k-mesh): 40 s on 4 vCPUs (AMD EPYC).", "Together these used 24 vCPU-minutes."]}}